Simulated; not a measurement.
{"conductor": "Ir (fcc)", "space_group": "Fm-3m (225)", "shape": "a free-standing (111) film", "atoms_in_the_bare_cut's_repeat": "Ir14", "nominal_thickness_nm_at_r²SCAN's_lattice": 3.11, "series": ["The (111) films of Ir (fcc)", "Conductors' bare films of about 3 nm in thickness"], "about": "The ballistic conductance counts the channels that are open along the current, with the atoms at rest. It's the most that this perfect periodic structure could pass, with ideal contacts, and isn't a resistivity: a real line conducts far less once it's longer than a mean free path, and roughness can scatter its surface's states most.", "method": "Plane-wave PAW DFT in VASP, in r²SCAN, PBEsol, RPBE and PBEsol+SOC, at 450 eV, with the datasets Ir, about 15 Å of vacuum and no dipole correction. The structure is r²SCAN's, and in PBEsol and RPBE it's scaled evenly to that method's own bulk volume, without being relaxed again. PBEsol+SOC adds spin–orbit coupling to PBEsol's converged potential, without further self-consistency. The self-consistent run, which gives the work function, has a Gaussian smearing of 0.06 eV, and k-points that span 60 Å or more. In its fixed potential we took the bands and their slopes at 798 k-points in r²SCAN, on a mesh that is 2 times as fine near the Fermi level. Our own script then continued each level linearly across its cell of that mesh, found the chemical potential at 300 K, and averaged the number of open channels over the electrons' energies. The bulk's values are calculated likewise, along the same direction. The nominal thickness is that of a layer that holds the conductor's atoms at the bulk's mean volume for an atom. The excess energy is at 0 K, over as much of the bulk crystal as its atoms make. 1 fΩ m² is 10⁻¹⁵ Ω m², and one quantum is 77.5 µS.", "structure_found_by": "It's a flat cut through the crystal. It keeps r²SCAN's bulk lattice along its plane, in the shortest repeat. PBEsol relaxed all its atoms, both as cut and from a shaken start with no symmetry. The shaken one ended no lower, to within 6 meV, so r²SCAN then relaxed the other. Longer repeats and other packings weren't searched, so it needn't be the lowest form, and a real film might reconstruct or break up. r²SCAN's relaxation has 0.1 eV of smearing, and k-points that span 40 Å or more. With those it also tried a start with parallel moments and one with mixed signs. No moment of 0.1 μB stayed that lowers the cell by 3 meV, so the final runs start with no spin.", "tests": "Our sums gave free electrons' exact conductance within 1% in one, two and three dimensions, but they can miscount at a node or a small gap, usually upwards, unless the mesh there is very fine. Several metals' bulk conductances are within about 1% of those that a second code, our DFT code, gave by another method, and CoSi's and CuAl2's within 3%. A finer mesh moved most tested bulks' by at most about 1%. In seven films, of Cu, Ru, Mo, NiAl, MoP, CoSi and NbAs, a cutoff of 600 eV, 5 Å more vacuum, denser k-points or a finer mesh for the bands moved r²SCAN's conductance by at most 1.1%, its excess energy by 0.4% and its work function by 0.03 eV (0.7%). ", "lab_check": "The conductance hasn't been checked against measurements. The work functions missed our check, on 24 clean faces of ten elements, in films of 1.5 nm or more, against Derry, Kern and Worth's recommended values (as arXiv:1902.07811 quotes them). On average r²SCAN's were 0.28 eV (5.9%) off, PBEsol's 0.20 eV (4.2%) and RPBE's 0.41 eV (8.7%), mostly too low, where our mark was 5%. Their changes between faces were 38 to 43% off, against a mark of 35%, though about 89% had the right sign.", "results": {"r²SCAN": {"ballistic_conductance_along": {"[10-1]": {"in_quanta_of_2e2_over_h_per_nm_of_width": 71.3, "per_area_of_the_cross_section_per_fOhm_m2": 1.77, "the_bulk's_per_fOhm_m2": 2.01, "over_the_bulk's": 0.884, "quanta_with_the_chemical_potential_shifted_by_eV": {"-0.2": 71.1, "-0.1": 71.3, "+0.1": 71.0, "+0.2": 70.2}, "conductivity_over_the_bulk's_if_all_states_had_one_lifetime": 0.746}, "[1-21]": {"in_quanta_of_2e2_over_h_per_nm_of_width": 68.4, "per_area_of_the_cross_section_per_fOhm_m2": 1.7, "the_bulk's_per_fOhm_m2": 1.99, "over_the_bulk's": 0.856, "quanta_with_the_chemical_potential_shifted_by_eV": {"-0.2": 68.6, "-0.1": 68.7, "+0.1": 67.9, "+0.2": 67.1}, "conductivity_over_the_bulk's_if_all_states_had_one_lifetime": 0.746}}, "density_of_states_at_the_chemical_potential_per_eV_and_atom_of_the_conductor": 0.995, "the_bulk's_density_of_states": 0.876, "work_function_eV": 5.54, "excess_energy_eV_per_atom": 0.144, "excess_energy_per_nominal_surface_J_m2": 2.51}, "PBEsol": {"lengths_scaled_by": 0.9951, "ballistic_conductance_along": {"[10-1]": {"in_quanta_of_2e2_over_h_per_nm_of_width": 71.2, "per_area_of_the_cross_section_per_fOhm_m2": 1.78, "the_bulk's_per_fOhm_m2": 2.04, "over_the_bulk's": 0.872, "quanta_with_the_chemical_potential_shifted_by_eV": {"-0.2": 71.6, "-0.1": 71.4, "+0.1": 71.4, "+0.2": 69.8}, "conductivity_over_the_bulk's_if_all_states_had_one_lifetime": 0.734}, "[1-21]": {"in_quanta_of_2e2_over_h_per_nm_of_width": 68.4, "per_area_of_the_cross_section_per_fOhm_m2": 1.71, "the_bulk's_per_fOhm_m2": 2.02, "over_the_bulk's": 0.845, "quanta_with_the_chemical_potential_shifted_by_eV": {"-0.2": 69.2, "-0.1": 68.9, "+0.1": 68.3, "+0.2": 66.7}, "conductivity_over_the_bulk's_if_all_states_had_one_lifetime": 0.734}}, "density_of_states_at_the_chemical_potential_per_eV_and_atom_of_the_conductor": 0.99, "the_bulk's_density_of_states": 0.895, "work_function_eV": 5.62, "excess_energy_eV_per_atom": 0.152, "excess_energy_per_nominal_surface_J_m2": 2.68}, "RPBE": {"lengths_scaled_by": 1.0091, "ballistic_conductance_along": {"[10-1]": {"in_quanta_of_2e2_over_h_per_nm_of_width": 70.8, "per_area_of_the_cross_section_per_fOhm_m2": 1.75, "the_bulk's_per_fOhm_m2": 1.99, "over_the_bulk's": 0.876, "quanta_with_the_chemical_potential_shifted_by_eV": {"-0.2": 70.7, "-0.1": 71.0, "+0.1": 70.6, "+0.2": 68.8}, "conductivity_over_the_bulk's_if_all_states_had_one_lifetime": 0.735}, "[1-21]": {"in_quanta_of_2e2_over_h_per_nm_of_width": 68.0, "per_area_of_the_cross_section_per_fOhm_m2": 1.68, "the_bulk's_per_fOhm_m2": 1.98, "over_the_bulk's": 0.849, "quanta_with_the_chemical_potential_shifted_by_eV": {"-0.2": 68.3, "-0.1": 68.5, "+0.1": 67.5, "+0.2": 65.8}, "conductivity_over_the_bulk's_if_all_states_had_one_lifetime": 0.735}}, "density_of_states_at_the_chemical_potential_per_eV_and_atom_of_the_conductor": 1.08, "the_bulk's_density_of_states": 0.967, "work_function_eV": 5.35, "excess_energy_eV_per_atom": 0.122, "excess_energy_per_nominal_surface_J_m2": 2.08}, "PBEsol+SOC": {"lengths_scaled_by": 0.9951, "ballistic_conductance_along": {"[10-1]": {"in_quanta_of_2e2_over_h_per_nm_of_width": 68.1, "per_area_of_the_cross_section_per_fOhm_m2": 1.7, "the_bulk's_per_fOhm_m2": 1.94, "over_the_bulk's": 0.877, "quanta_with_the_chemical_potential_shifted_by_eV": {"-0.2": 67.3, "-0.1": 67.9, "+0.1": 66.3, "+0.2": 65.9}, "conductivity_over_the_bulk's_if_all_states_had_one_lifetime": 0.722}, "[1-21]": {"in_quanta_of_2e2_over_h_per_nm_of_width": 65.6, "per_area_of_the_cross_section_per_fOhm_m2": 1.64, "the_bulk's_per_fOhm_m2": 1.92, "over_the_bulk's": 0.854, "quanta_with_the_chemical_potential_shifted_by_eV": {"-0.2": 65.1, "-0.1": 65.7, "+0.1": 63.6, "+0.2": 63.2}, "conductivity_over_the_bulk's_if_all_states_had_one_lifetime": 0.722}}, "density_of_states_at_the_chemical_potential_per_eV_and_atom_of_the_conductor": 1.01, "the_bulk's_density_of_states": 0.91}}, "agreement_on_the_conductance_per_area": {"[10-1]": {"range_across_methods_as_percent_of_their_mean": 5, "it_is": "below the bulk's in every method"}, "[1-21]": {"range_across_methods_as_percent_of_their_mean": 4, "it_is": "below the bulk's in every method"}}, "inside_the_film": {"about": "In r²SCAN. The shares of the conductance along [10-1] weigh each state by its projections on the atoms' spheres, which favour d orbitals.", "layers": 14, "spacings_of_the_top_layers_in_the_bulk_and_here_A": [[2.224, 2.174], [2.224, 2.21], [2.224, 2.234]], "percent_of_the_conductance_by_layer_from_the_top": [["Ir", 8.8], ["Ir", 7.6], ["Ir", 6.5], ["Ir", 6.5], ["Ir", 6.8], ["Ir", 7.0], ["Ir", 6.8], ["Ir", 6.8], ["Ir", 7.0], ["Ir", 6.8], ["Ir", 6.5], ["Ir", 6.5], ["Ir", 7.6], ["Ir", 8.8]], "surface_states": {"about": "States with over three quarters of their weight within 5 Å of the outermost atoms. We haven't tested which of them are topological.", "percent_of_the_conductance": 3, "percent_of_the_atoms_that_lie_there": 43}}, "structure_in_r²SCAN": {"repeat_A": [[2.724, 0.0, 0.0], [1.362, 2.3591, 0.0]], "currents'_directions": {"[10-1]": [1.0, 0.0, 0.0], "[1-21]": [0.0, -1.0, 0.0]}, "atoms_A": [["Ir", 1.362, 0.786, 7.545], ["Ir", 0.0, 0.0, 9.719], ["Ir", 2.724, 1.573, 11.929], ["Ir", 1.362, 0.786, 14.163], ["Ir", 0.0, 0.0, 16.384], ["Ir", 2.724, 1.573, 18.61], ["Ir", 1.362, 0.786, 20.836], ["Ir", 0.0, 0.0, 23.064], ["Ir", 2.724, 1.573, 25.29], ["Ir", 1.362, 0.786, 27.516], ["Ir", 0.0, 0.0, 29.737], ["Ir", 2.724, 1.573, 31.971], ["Ir", 1.362, 0.786, 34.181], ["Ir", 0.0, 0.0, 36.355]]}, "run_times": ["r²SCAN relaxation of a bulk crystal, in VASP, 2 runs (1 atoms): 13 to 29 s each on 16 vCPUs (AMD EPYC).", "r²SCAN bands of a bulk crystal, in VASP (1 atoms): 200 s on 16 vCPUs (AMD EPYC).", "PBEsol relaxation of a bulk crystal, in VASP, 2 runs (1 atoms): 6 to 26 s each on 16 vCPUs (AMD EPYC).", "PBEsol bands of a bulk crystal, in VASP (1 atoms): 95 s on 16 vCPUs (AMD EPYC).", "RPBE relaxation of a bulk crystal, in VASP, 2 runs (1 atoms): 7 to 15 s each on 16 vCPUs (AMD EPYC).", "RPBE bands of a bulk crystal, in VASP (1 atoms): 379 s on 16 vCPUs (AMD EPYC).", "PBEsol bands with spin–orbit coupling of a bulk crystal, in VASP (1 atoms): 740 s on 16 vCPUs (AMD EPYC).", "PBEsol relaxation of a film, in VASP, 2 runs (14 atoms): 384 to 2,368 s each on 16 vCPUs (AMD EPYC, Intel Xeon).", "r²SCAN relaxation of a film, in VASP (14 atoms): 1,321 s on 16 vCPUs (Intel Xeon).", "r²SCAN single point of a film, in VASP, 2 runs (14 atoms): 2,491 to 3,032 s each on 16 vCPUs (Intel Xeon).", "r²SCAN bands of a film, in VASP (14 atoms): 5,293 s on 16 vCPUs (Intel Xeon).", "r²SCAN single point of a bulk crystal, in VASP (1 atoms): 42 s on 16 vCPUs (AMD EPYC).", "PBEsol bands of a film, in VASP (14 atoms): 3,150 s on 16 vCPUs (AMD EPYC).", "PBEsol single point of a bulk crystal, in VASP (1 atoms): 28 s on 16 vCPUs (Intel Xeon).", "RPBE bands of a film, in VASP (14 atoms): 2,621 s on 16 vCPUs (AMD EPYC).", "RPBE single point of a bulk crystal, in VASP (1 atoms): 20 s on 16 vCPUs (Intel Xeon).", "PBEsol bands with spin–orbit coupling of a film, in VASP (14 atoms): 11,666 s on 16 vCPUs (AMD EPYC)."]}